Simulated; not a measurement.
{"formula": "Sn3Se2S2", "space_group": "C2/m", "property": "large polarons", "method": {"name": "r²SCAN+rVV10, by Fröhlich's model and Feynman's solution of it, from the band masses, the Born charges and the vibrations at Γ, with the response to a field in r²SCAN", "program": "dft", "known_error": "In our tests on six simple semiconductors and halides, the electrons' coupling lay within 20% of the value that follows from measurements in five (listed by Devreese, arXiv:cond-mat/0004497) and was half of it in CuCl (whose measured phonon we took from memory), and holes, edges of d or f bands and compounds of Pb, Bi or Po weren't tested."}, "notes": ["Spin–orbit coupling is left out. Where an edge is made of the levels of Sn or Se, other than s levels, it can change that carrier's mass severalfold, and the other values change with the mass.", "Masses are in electron masses, at the polar phonons' energy from each band edge, and α is the Fröhlich coupling. The model leaves out short-range forces, which can trap a carrier whatever its α.", "Here k is in the reciprocal vectors of the cell that is given."], "caution": "Some of these results are doubtful; see the notes after them.", "values": {"electron_frohlich_coupling": 1.01, "electron_polaron_binding_meV": 24, "electron_polaron_mass_m_e": 0.49, "hole_frohlich_coupling": 1.47, "hole_polaron_binding_meV": 38, "hole_polaron_mass_m_e": 1.4, "mean_longitudinal_polar_phonon_meV": 25}, "structure": {"cell": {"a": 12.36, "b": 3.861, "c": 9.126, "beta": 116.39}, "sites": [["Sn", "2a", 0, 0, 0], ["Sn", "4i", 0.206, 0, 0.7266], ["Se", "4i", 0.1508, 0, 0.3156], ["S", "4i", 0.3713, 0, 0.0372]], "relaxed_in": "r²SCAN+rVV10", "starting_structure": "a calculated one from the Alexandria database"}, "ground_state": {"method": "r²SCAN+rVV10", "program": "dft", "energy_above_hull_meV_per_atom": 44, "magnetic_order": "none"}, "notes_on_the_results": {"notes": ["ε∞ is 8.33 and ε₀ is 16.6, and 1/ε∞ − 1/ε₀, as a mean over directions, is 0.0587. The longitudinal polar modes that screen most lie between 9 and 34 meV. One mean stands for them only roughly.", "Electrons, at Γ: the conductivity mass is 0.40, and α uses ⟨√m⟩² = 0.48. Summed over the polar modes, α is 1.01, and with a mean phonon of 24 meV the length √(ħ/2mω) is 18.4 Å. The polaron is bound by 24.0 meV, and its mass is 0.49. With the band's anisotropy, the coupling is taken to add to the polaron's mass as α = 1.23 would in a round band. By direction and band, the masses run from about 0.24 to 2.4 or more, so one mass stands for them only roughly.", "Holes, at a point near k = (1, 0.06, −0.5): the conductivity mass is 0.99, and α uses ⟨√m⟩² = 1.1. Summed over the polar modes, α is 1.47, and with a mean phonon of 25 meV the length √(ħ/2mω) is 11.8 Å. The polaron is bound by 37.6 meV, and its mass is 1.4. With the band's anisotropy, the coupling is taken to add to the polaron's mass as α = 1.67 would in a round band. By direction and band, the masses run from about 0.57 to 2.2 or more, so one mass stands for them only roughly.", "With so narrow a calculated gap, ε∞ and a light band's mass can be far off, and the polarons' values with them.", "The remaining notes are on the crystal's structure and ground state.", "The crystal's relaxation began in space group P-1 with 7 atoms in the primitive cell, and ended within 0.03 Å of the higher symmetry of space group C2/m.", "At its size, the gap in r²SCAN+rVV10 is typically 20 to 40% too narrow, by our tests, and can be under half the real one."]}, "run_times": {"this_property": ["r²SCAN+rVV10 finite-difference Γ-point phonons with their ground state (7 atoms, 120 k-points): 95 s on 16 vCPUs (AMD EPYC).", "r²SCAN DFPT permittivity and Born charges with their ground state (7 atoms, 120 k-points, further k-points of its own for the field's response): 1.7 min on 16 vCPUs (AMD EPYC).", "r²SCAN+rVV10 single point with band energies, 2 runs (7 atoms, 120 k-points): 9 s (bands at 189 k-points) and 13 s (bands at 393 k-points) on 16 vCPUs (AMD EPYC).", "r²SCAN+rVV10 single point with band energies (7 atoms, 120 k-points, bands at 1 k-point): 12 s on 4 vCPUs (AMD EPYC).", "Together these used 59 vCPU-minutes."]}}